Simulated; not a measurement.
{"formula": "Ba2SrCu3F14", "space_group": "C2/c", "property": "electric field gradients and quadrupole couplings", "method": {"name": "r²SCAN", "program": "dft", "known_error": "In our tests on 74 crystals, none a known magnet or with a U, 83 quadrupole couplings lay typically 10% from the measured ones, but small ones can be far off, and in four salts with nearly degenerate d orbitals Fe's Mössbauer splittings were mostly 1.6 to 3 times too large."}, "notes": ["The gradients are for atoms at rest. Vzz is the tensor's principal value of largest size. A coupling is the size of eQVzz/h, for the isotope's tabulated quadrupole moment Q (Stone, IAEA, INDC(NDS)-0833, 2021). A site's number counts its element's sites in the structure's order.", "The gradients are those of the magnetic state, whose order, uneven filling of the orbitals or slight distortion can give a site a gradient or an asymmetry that the structure's symmetry forbids. Where it makes a site's atoms differ, the largest is given. An NQR line leaves out the hyperfine field of that order, which would split it.", "The remaining notes are on the crystal's structure and ground state.", "r²SCAN can choose the wrong magnetic order, or give one to a crystal that really has none."], "caution": "Some of these results are doubtful; see the notes after them.", "structure": {"cell": {"a": 13.675, "b": 5.336, "c": 14.894, "beta": 92.94}, "sites": [["Ba", "8f", 0.1956, 0.4558, 0.1152], ["Sr", "4e", 0, 0.9269, 0.25], ["Cu", "4a", 0, 0, 0], ["Cu", "8f", 0.1189, 0.4815, 0.3784], ["F", "8f", 0.0118, 0.469, 0.6612], ["F", "8f", 0.067, 0.0473, 0.1108], ["F", "8f", 0.0789, 0.2961, 0.4804], ["F", "8f", 0.1121, 0.2167, 0.9476], ["F", "8f", 0.1381, 0.1935, 0.3056], ["F", "8f", 0.164, 0.317, 0.7819], ["F", "8f", 0.2468, 0.4533, 0.4286]], "relaxed_in": "r²SCAN", "starting_structure": "a guess, made by putting other elements into another crystal's structure, and relaxing or resizing it with learned potentials"}, "values": {"sites": {"Ba": {"Vzz_1e21_V_per_m2": -4.94, "asymmetry": 0.55, "isotope": "137Ba", "quadrupole_coupling_size_MHz": 28.2, "highest_NQR_line_MHz": 14.8}, "Sr": {"Vzz_1e21_V_per_m2": -3.58, "asymmetry": 0.63, "isotope": "87Sr", "quadrupole_coupling_size_MHz": 26.4, "highest_NQR_line_MHz": 4.26}, "Cu1": {"Vzz_1e21_V_per_m2": -14.5, "asymmetry": 0.46, "Vzz_axis": "at 89° to its shortest bond (to F)", "isotope": "63Cu", "quadrupole_coupling_size_MHz": 77.3, "highest_NQR_line_MHz": 40.0}, "Cu2": {"Vzz_1e21_V_per_m2": -3.28, "asymmetry": 0.84, "Vzz_axis": "towards a neighbouring F", "isotope": "63Cu", "quadrupole_coupling_size_MHz": 17.5, "highest_NQR_line_MHz": 9.71}, "F1": {"Vzz_1e21_V_per_m2": 12.3, "asymmetry": 0.21}, "F2": {"Vzz_1e21_V_per_m2": 10.9, "asymmetry": 0.25}, "F3": {"Vzz_1e21_V_per_m2": 14.5, "asymmetry": 0.45}, "F4": {"Vzz_1e21_V_per_m2": 12.8, "asymmetry": 0.14}, "F5": {"Vzz_1e21_V_per_m2": 10.0, "asymmetry": 0.13}, "F6": {"Vzz_1e21_V_per_m2": 10.7, "asymmetry": 0.08}, "F7": {"Vzz_1e21_V_per_m2": 11.0, "asymmetry": 0.16}}}, "ground_state": {"method": "r²SCAN", "program": "dft", "energy_above_hull_meV_per_atom": 0, "magnetic_order": "antiferromagnetic"}, "notes_on_the_results": {"notes": ["By Löwdin's projections, Cu1's d orbitals hold 9.03 electrons, and dxy + dx²−y² − (dxz + dyz)/2 − dz² is −0.49, with z along the axis of Vzz; Cu2's d orbitals hold 8.84 electrons, and dxy + dx²−y² − (dxz + dyz)/2 − dz² is −0.08, with z along the axis of Vzz. These counts move charge from anions to cations, so they compare only between sites with like neighbours, and to about 0.03 electron. A positive imbalance makes Vzz more positive, but uneven p orbitals, which aren't counted, often outweigh it.", "Where the asymmetry is near 1, Vzz's sign and axis say little.", "The remaining notes are on the crystal's structure and ground state.", "The crystal's relaxation moved far from the starting structure.", "Without a U, the gap in r²SCAN of a compound with moments on an open d shell can be several times too narrow."]}, "run_times": {"this_property": ["r²SCAN single point with electric field gradients (80 atoms, 48 k-points, spin-polarised): 10 min on 16 vCPUs (AMD EPYC).", "r²SCAN single point (80 atoms, 48 k-points, spin-polarised): 17 min on 16 vCPUs (AMD EPYC).", "Together these used 7.1 vCPU-hours."]}}